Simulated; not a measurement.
{"title": "Selective deposition: Ru(chd)(CO)₃ [tricarbonyl(1,3-cyclohexadiene)ruthenium] on a layer of the inhibitor Hacac [acetylacetone (enol)] on bare Ru(0001)", "layer": {"each_molecule_binds_by": "Hacac → C₅H₇O₂* + ½ H₂", "molecules_in_the_full_cell": 4, "molecules_per_nm2": 2.5, "note": "The layer is taken as given here, whether or not it would form and last at a process's temperature."}, "notation": "A star marks what is bound to the surface, and an inhibitor's group is written as its formula in square brackets.", "series": [{"series": "Selective deposition: Ru(chd)(CO)₃ [tricarbonyl(1,3-cyclohexadiene)ruthenium] on a layer of Hacac [acetylacetone (enol)] on each surface", "what_changes": "the surface"}, {"series": "Selective deposition: each precursor on a layer of Hacac [acetylacetone (enol)] on bare Ru(0001)", "what_changes": "the precursor"}, {"series": "Selective deposition: Ru(chd)(CO)₃ [tricarbonyl(1,3-cyclohexadiene)ruthenium] on a layer of each inhibitor on bare Ru(0001)", "what_changes": "the inhibitor"}], "method": {"slab": "The slab was cut from the bulk crystal, with 4 atomic layers. The lowest 2 are held at the bulk's places. Its pattern was then repeated in a wider cell. Learned potentials proposed the layer's packing. For this record DFT relaxed all but the 50 held atoms of the slab's 156 (Ru₁₀₀C₂₀H₂₈O₈), in a periodic cell of 13.49 by 13.49 Å at 120° (1.57 nm²) that is 27.5 Å high. Those atoms and that height are the full layer's.", "dft": "Plane-wave PAW DFT, with a cutoff of 540 eV (around which the plane waves fade out), a 2×2 mesh of k-points shifted from Γ by 0.5 and 0.5 of a step, Gaussian smearing of 0.2 eV and a dipole correction. Each gas is one molecule in a box, at the same cutoff. Structures were converged on r²SCAN+rVV10's own forces, to 0.05 eV/Å, or at worst 0.1, unless a doubt says otherwise, by our optimiser, in which a learned potential only chooses the next point. Each energy is then a single point with a search for lower electronic states, magnetic ones included. The values in optB88-vdW and rev-vdW-DF2 are such single points on r²SCAN+rVV10's structures, and not those methods' own minima or saddles.", "search": "The structures were proposed by the potential PET-MAD (PET-MAD-S 1.6, learned from r²SCAN without spin), with D3(BJ) added. For binding, the whole precursor was dropped on the layer from up to 32 starts, and the lowest were briefly annealed with the layer. A reaction's own start counts as bound too, unless the potential's way in to it has a hump that would hinder it. A lower start behind such a hump is noted, or listed as a reaction if it binds by over 1.8 eV. Each search's energies count from the lowest, in DFT, of a few forms of the layer alone, among them any lower one that it had itself made. These reactions were searched, unless a note says otherwise: the sort that is fastest on the clean face and up to two others, at the roomiest places that the layer leaves, and the likeliest of a few sorts of attack on the inhibitor. For each, the precursor was lowered into the layer from up to 32 starts, held with its bonds half made, and annealed. The lowest structures were climbed to saddles, or scanned along those bonds. Where the top was low, the precursor was also drawn back out by stages, to look for a higher point on its way in. DFT then converged the best path's top and its products, but didn't follow the path between them. A saddle has a negative curvature in DFT along the reacting bonds, and may have soft unstable motions besides. Where none was reached, the top is a structure that springs held, without the springs' energy, which can lie above or below the true saddle. Where the way in has a top too, the values are for the one whose free energy at 500 K is estimated to be higher, and each rate takes whichever is higher by its own method and temperature. A second learned potential also annealed some of the best structures, and its structure is used where DFT found that clearly lower. A lower pose or path, or another reaction altogether, may exist.", "warnings": "The optimiser's points go through the program's interface for dynamics, which can warn of a trajectory's energy whenever the search jumps to an unrelated structure. A real change of electronic state at a given structure shows against its single point, and is then listed as a doubt.", "states": "All of these are r²SCAN+rVV10's, unless a key names another method. An atom's number is its place in the cell, and a bonded neighbour is any atom within about 1.3 times the sum of the covalent radii, which at a saddle can be a mere contact. Energies count from the surface before the step, with any arriving gas far away. The dipole is the whole cell's, and is positive where its positive end is on top. The room above a site is the mean distance to the inhibitors' nearest heavy atom from points 1.5, 3 and 4.5 Å above it, each counted up to 6 Å. Positions are those of the precursor and the atoms that hold it, with the vacuum along +z.", "rates": "Rates are by transition-state theory, from each named method's energies on r²SCAN+rVV10's structures, with a value for each temperature. The spread is the range of the methods' logarithms. rev-vdW-DF2 and optB88-vdW are close kin, so their agreement shows little. Gases are ideal, with their translation, rigid rotation, symmetry number and spin. Estimated vibrations come from a rule of ours, which turns a gas's rigid motions into soft vibrations and is fitted to calculated ones, so their prefactors are only typical ones. On 919 calculated states, most of them outside that fit, it misses the free energy's thermal part by 12% on average (about 13-fold in a rate at 280 °C), and by far more with bulky ligands, so it's shifted to match a like calculated state where there is one. For a bulky precursor that is bonded or reacting on an insulator's layer, that shift instead comes from fits of ours to how tightly its structure is held, made on about 4,000 calculated states. With each face left out in turn, they miss those states' thermal part by 5% on average (about threefold in a rate at 250 °C). They're less sure in the most crowded states, and at a top that is no saddle. On a conductor's layer the same fits are used, and are less sure, since they were made on insulators. They're corrected there by half of their mean miss on the clean face, for that precursor or else for others. Every site is taken to cover 0.2 nm², to match the calculated one, to ignore its neighbours and to trap each molecule that strikes it while it's empty. Desorption follows from that by detailed balance. “At once” marks a constant over kT/h, about 10¹³ s⁻¹, where this theory fails and no spread is given. A reaction's rate is how fast an unreacted site is converted for good, if that were its only reaction. A product can fall back until its by-product leaves, or until a further step uses it up, which is assumed to take a second. Only the time that a site spends unreacted is counted, so a rate can exceed that step's. An H atom that splits off an arriving molecule on a metal is assumed not to return. The rate includes the wait for a molecule, so it can't exceed the collisions, and methods that all reach that limit may still differ on the barrier. Tunnelling, other conformers and a weakly bound molecule's free gliding are left out, so the spread isn't the whole error. These are single steps on an ideal face, and not rates of growth. An unbonded top on the way in has a loose molecule's estimate, plus 0.14 eV at 500 K, which is the mean excess of six such tops' own vibrations on oxides."}, "known_errors": ["This method's transition states missed our check against measurements: r²SCAN+rVV10 put 18 of 19, mostly of small molecules on silicon and metals, lower against the gas than experiments do, and was off by 0.38 eV on average (76% of their mean size, or 3.7 decades in a rate at 250 °C), and rev-vdW-DF2 by 0.30 eV (59%). A second check judged r²SCAN+rVV10's mean errors by pass marks that we fixed beforehand. Its measurements are mostly of small molecules, and its desorptions mostly of weakly bound ones, near 200 K. The 55 free-energy barriers to desorption from metals were 22% off, mostly too high, which passes, but is no better than guessing one value for all (rev-vdW-DF2 was 30% off, mostly too low, and misses). Without Au and Ag r²SCAN+rVV10's error is 32%, which would miss. The 31 on bare oxides and graphite were 18% off, which passes (rev-vdW-DF2 was 29% off, and misses). The 20 prefactors of desorption were 1.5 decades off, mostly too high, which only just passes, but is no better than guessing one value for all. The 16 free-energy barriers to a first reaction on metals were 26% off, mostly too low, which misses (rev-vdW-DF2 was 26% off, mostly too low, and misses). The 14 free-energy barriers to a layer's decomposition on metals were 51% off, mostly too high, which misses, and is no better than guessing one value for all (rev-vdW-DF2 was 50% off, and misses). The worst was four times too high, in a perfect layer that left its fragments no free site, and 3 more layers gave no value. The 10 chances that a precursor reacts at a collision were 4.2 decades off, too high in 8, which misses, and is no better than guessing one value for all (rev-vdW-DF2 was 4.0 decades off, too high in 8, and misses). About half of those references are our estimates from the dose that saturates a face, whereas the calculation is for its best site. The 12 chances that H₂ or CH₄ reacts at a collision with a metal were 1.6 decades off, too high in 12, which passes (rev-vdW-DF2 was 1.0 decades off, too high in 10, and passes). The 43 full layers' densities were 27% off, which misses. On metals the outcome was right for 42 of 43 molecules that react on heating, and 18 of 27 that leave whole, which misses. Another 5 of its slowest cases hadn't ended. No rate was checked for a precursor of Mo, Ru or Hf, on a native oxide, or for any precursor on a layer.", "The layer is one packing in a small periodic cell, on an ideal slab, and a missing molecule repeats in every cell. A real layer has a range of gaps, and boundaries and dirt, and can spread aside to make room. A co-reactant can also change it, as by hydrolysing a silane's remaining ligands. So these numbers don't say whether a real film grows. No barrier in a layer has been checked against a measurement.", "Forty cases on layers were searched again, from another seed and with twice the effort. In r²SCAN+rVV10, 76 bound states moved by 0.06 eV on average (5% of the binding), and three were lower by 0.2 to 0.9 eV. 126 reactions' tops moved by 0.15 eV (13% of their mean distance from the gas's level): 12 were lower by 0.2 to 1.3 eV, and 14 higher by 0.2 to 1.0. So the fastest rate at 250 °C moved over a hundredfold on 17 of 75 faces. Both searches share their potentials and their rules for sites, and can miss the same path.", "Outside the rates, energies are electronic ones, extrapolated to no smearing, with no zero-point, thermal or entropy terms and no spin–orbit coupling. They hold for this slab and coverage, and the slab's size wasn't varied for this case.", "These are calculated steps on ideal slabs, and no forecast of whether or where a film grows, even where the methods agree. A rule that we built on such steps called 22 of 50 published cases of selective deposition rightly (44%), where always saying “no selectivity” gets 25."], "on_the_full_layer": {"the_layer_alone": {"room_above_the_roomiest_site_Å": 2.9, "work_function_eV": 3.36, "dipole_e_Å": 1.52}, "binding": {"value": {"quantity": "adsorption energy of the whole precursor, which is negative where it binds", "eV": {"r²SCAN+rVV10": -0.79, "optB88-vdW": -0.91, "rev-vdW-DF2": -0.67}, "agreement": "The slab's 3 methods with dispersion agree on the sign, and span 0.24 eV, or 30% of r²SCAN+rVV10's value."}, "held_by": "no bond or hydrogen bond, going by distances", "shortest_distances_Å": {"its H to an inhibitor's C": 2.53}, "height_of_its_Ru_above_the_undisturbed_layer's_highest_heavy_atom_Å": 0.7, "bader_charge_of_the_bound_molecule_e": -0.02}, "reactions": [{"sort": "scission of its Ru–CO bond", "equation": "Ru(chd)(CO)₃ → Ru(chd)(CO)₂* + CO*"}, {"sort": "scission of one of its C–H bonds", "equation": "Ru(chd)(CO)₃ → C₉H₇O₃Ru* + H*, by C–H scission"}, {"sort": "an attack at a lone pair of the inhibitor's O", "equation": "[C₅H₇O₂]* + Ru(chd)(CO)₃ → [C₅H₇O₂]Ru(chd)(CO)₂* + CO", "outcome": "DFT converged a saddle. On the way in between the inhibitors, the potential found no hump that lay above both its own top of the reaction and a level 1.1 eV under the gas.", "doubts": ["Some of these results are doubtful; see the notes after them."], "values": [{"quantity": "energy of the saddle, from the layer and the gas apart", "eV": {"r²SCAN+rVV10": 1.12, "optB88-vdW": 0.89, "rev-vdW-DF2": 1.22}, "agreement": "The slab's 3 methods with dispersion agree on the sign, and span 0.33 eV, or 29% of r²SCAN+rVV10's value."}, {"quantity": "barrier, from the bound precursor to the saddle", "eV": {"r²SCAN+rVV10": 1.91, "optB88-vdW": 1.8, "rev-vdW-DF2": 1.89}, "agreement": "The slab's 3 methods with dispersion span 0.11 eV, or 6% of r²SCAN+rVV10's value."}, {"quantity": "reaction energy with all the products on the surface, from the layer and the gas apart", "eV": {"r²SCAN+rVV10": 0.6, "optB88-vdW": 0.4, "rev-vdW-DF2": 0.75}, "agreement": "The slab's 3 methods with dispersion agree on the sign, and span 0.35 eV, or 58% of r²SCAN+rVV10's value."}, {"quantity": "reaction energy with its last product in the gas, from the layer and the gas apart", "eV": {"r²SCAN+rVV10": 0.82, "optB88-vdW": 0.66, "rev-vdW-DF2": 0.94}, "agreement": "The slab's 3 methods with dispersion agree on the sign, and span 0.28 eV, or 34% of r²SCAN+rVV10's value."}], "states": [{"state": "the reaction's top", "energy_eV": 1.12, "lengths_Å": {"Ru157–O117": 2.97, "Ru157–C172": 3.11}, "height_of_its_Ru_above_the_undisturbed_layer's_highest_heavy_atom_Å": -0.7, "bonded_neighbours_Å": {"O117": "C116 1.34, Ru95 2.16", "Ru157": "C176 1.87, C174 1.88, C160 2.11, C161 2.17, C162 2.23, C163 2.30", "C172": "O173 1.13"}, "bader_charges_e": {"O117": -1.18, "Ru157": 0.79, "C172": 1.16}, "work_function_eV": 3.44, "dipole_e_Å": 1.45}, {"state": "the products on the surface", "energy_eV": 0.6, "lengths_Å": {"Ru157–O117": 2.43, "Ru157–C172": 5.89}, "height_of_its_Ru_above_the_undisturbed_layer's_highest_heavy_atom_Å": -1.3, "bonded_neighbours_Å": {"O117": "C116 1.35, Ru95 2.17", "Ru157": "C174 1.87, C176 1.88, C160 2.11, C161 2.18, C162 2.23, C163 2.26", "C172": "O173 1.13"}, "bader_charges_e": {"O117": -1.19, "Ru157": 0.82, "C172": 1.2}, "work_function_eV": 3.57, "dipole_e_Å": 1.34}, {"state": "the surface without what leaves", "energy_eV": 0.82, "lengths_Å": {"Ru157–O117": 2.44}, "height_of_its_Ru_above_the_undisturbed_layer's_highest_heavy_atom_Å": -1.3, "bonded_neighbours_Å": {"O117": "C116 1.35, Ru95 2.17", "Ru157": "C174 1.87, C176 1.88, C160 2.11, C161 2.18, C162 2.23, C163 2.26"}, "bader_charges_e": {"O117": -1.19, "Ru157": 0.82}, "work_function_eV": 3.55, "dipole_e_Å": 1.36}], "notes_on_the_results": {"doubts": ["Its saddle wasn't followed down to the reactants and the products."]}}], "rates": {"celsius": [150, 250, 350], "gas_pressure_Pa": 10, "log10_collisions_with_a_site_per_second": [4.2, 4.2, 4.1], "the_whole_molecule": {"vibrations": "estimated", "entropy_of_adsorption_J_per_mol_K_at_250_C_and_1_bar": -194, "desorption": {"log10_prefactor_per_second_at_250_C": 18.1, "arrhenius_activation_energy_eV_at_250_C": {"r²SCAN+rVV10": 0.68, "rev-vdW-DF2": 0.56, "optB88-vdW": 0.79}, "log10_rate_constant_per_second": {"r²SCAN+rVV10": [10.0, 11.5, 12.6], "rev-vdW-DF2": [11.4, 12.7, "at once"], "optB88-vdW": [8.6, 10.4, 11.6], "spread": [2.8, 2.3, null]}}, "log10_share_of_sites_taken_if_it_did_not_react": {"r²SCAN+rVV10": [-5.8, -7.4, -8.5], "rev-vdW-DF2": [-7.2, -8.5, -9.4], "optB88-vdW": [-4.4, -6.3, -7.5], "spread": [2.8, 2.2, 1.9]}}, "reactions": [{"equation": "Ru(chd)(CO)₃ → Ru(chd)(CO)₂* + CO*"}, {"equation": "Ru(chd)(CO)₃ → C₉H₇O₃Ru* + H*, by C–H scission"}, {"equation": "[C₅H₇O₂]* + Ru(chd)(CO)₃ → [C₅H₇O₂]Ru(chd)(CO)₂* + CO, where the inhibitor's group is in square brackets", "vibrations": "estimated", "over_its_transition_state_from_the_bound_molecule": {"log10_prefactor_per_second_at_250_C": 12.6, "log10_rate_constant_per_second": {"r²SCAN+rVV10": [-9.2, -5.1, -2.2], "rev-vdW-DF2": [-9.0, -4.9, -2.1], "optB88-vdW": [-7.9, -4.0, -1.4], "spread": [1.3, 1.1, 0.8]}}, "log10_rate_per_site_per_second_if_it_were_the_only_reaction": {"r²SCAN+rVV10": [-15.0, -12.5, -10.7], "rev-vdW-DF2": [-16.2, -13.4, -11.5], "optB88-vdW": [-12.3, -10.3, -8.9], "spread": [3.9, 3.1, 2.6]}}]}}, "on_the_layer_with_one_molecule_missing": {"the_layer_alone": {"room_above_the_roomiest_site_Å": 3.1, "work_function_eV": 3.71, "dipole_e_Å": 1.23}, "binding": {"value": {"quantity": "adsorption energy of the whole precursor, which is negative where it binds", "eV": {"r²SCAN+rVV10": -3.2, "optB88-vdW": -2.48, "rev-vdW-DF2": -2.61}, "agreement": "The slab's 3 methods with dispersion agree on the sign, and span 0.72 eV, or 23% of r²SCAN+rVV10's value."}, "held_by": "bonding of its C to the face's Ru, bonding of its Ru to the face's Ru, bonding of its O to the face's Ru and hydrogen bonding of its O to an inhibitor's H", "shortest_distances_Å": {"its C to the face's Ru": 1.99}, "height_of_its_Ru_above_the_undisturbed_layer's_highest_heavy_atom_Å": -0.4, "bader_charge_of_the_bound_molecule_e": -1.65}, "reactions": [{"sort": "scission of its Ru–CO bond", "equation": "Ru(chd)(CO)₃ → Ru(chd)(CO)₂* + CO*", "outcome": "Its products didn't keep their bonds as DFT relaxed them."}, {"sort": "scission of one of its C–H bonds", "equation": "Ru(chd)(CO)₃ → C₉H₇O₃Ru* + H*, by C–H scission"}, {"sort": "an attack at a lone pair of the inhibitor's O", "equation": "[C₅H₇O₂]* + Ru(chd)(CO)₃ → [C₅H₇O₂]Ru(chd)(CO)₂* + CO", "outcome": "DFT converged a saddle. On the way in between the inhibitors, the potential found no hump that lay above both its own top of the reaction and a level 1.1 eV under the gas.", "doubts": ["Some of these results are doubtful; see the notes after them."], "values": [{"quantity": "energy of the saddle, from the layer and the gas apart", "eV": {"r²SCAN+rVV10": -0.45, "optB88-vdW": -0.26, "rev-vdW-DF2": -0.08}, "agreement": "The slab's 3 methods with dispersion agree on the sign, and span 0.37 eV, or 82% of r²SCAN+rVV10's value."}, {"quantity": "barrier, from the bound precursor to the saddle", "eV": {"r²SCAN+rVV10": 2.75, "optB88-vdW": 2.21, "rev-vdW-DF2": 2.53}, "agreement": "The slab's 3 methods with dispersion span 0.54 eV, or 20% of r²SCAN+rVV10's value."}, {"quantity": "reaction energy with all the products on the surface, from the layer and the gas apart", "eV": {"r²SCAN+rVV10": -1.26, "optB88-vdW": -1.17, "rev-vdW-DF2": -1.0}, "agreement": "The slab's 3 methods with dispersion agree on the sign, and span 0.26 eV, or 21% of r²SCAN+rVV10's value."}, {"quantity": "reaction energy with its last product in the gas, from the layer and the gas apart", "eV": {"r²SCAN+rVV10": 0.64, "optB88-vdW": 0.55, "rev-vdW-DF2": 0.81}, "agreement": "The slab's 3 methods with dispersion agree on the sign, and span 0.26 eV, or 41% of r²SCAN+rVV10's value."}], "states": [{"state": "the reaction's top", "energy_eV": -0.45, "lengths_Å": {"Ru143–O103": 3.18, "Ru143–C158": 2.65}, "height_of_its_Ru_above_the_undisturbed_layer's_highest_heavy_atom_Å": 1.2, "bonded_neighbours_Å": {"O103": "C102 1.33, Ru78 2.10", "Ru143": "C160 1.86, C162 1.87, C146 2.14, C147 2.20, C148 2.24, C149 2.24", "C158": "O159 1.22, Ru79 1.89, Ru80 2.51"}, "bader_charges_e": {"O103": -1.18, "Ru143": 0.8, "C158": 0.6}, "work_function_eV": 3.93, "dipole_e_Å": 1.02}, {"state": "the products on the surface", "energy_eV": -1.26, "lengths_Å": {"Ru143–O103": 2.46, "Ru143–C158": 4.88}, "height_of_its_Ru_above_the_undisturbed_layer's_highest_heavy_atom_Å": 1.7, "bonded_neighbours_Å": {"O103": "C102 1.34, Ru78 2.19", "Ru143": "C162 1.88, C160 1.88, C146 2.11, C147 2.17, C148 2.21, C149 2.23", "C158": "O159 1.20, Ru79 2.08, Ru80 2.09, Ru84 2.10"}, "bader_charges_e": {"O103": -1.19, "Ru143": 0.82, "C158": 0.58}, "work_function_eV": 4.16, "dipole_e_Å": 0.83}, {"state": "the surface without what leaves", "energy_eV": 0.64, "lengths_Å": {"Ru143–O103": 2.34}, "height_of_its_Ru_above_the_undisturbed_layer's_highest_heavy_atom_Å": 1.4, "bonded_neighbours_Å": {"O103": "C102 1.35, Ru78 2.14, Ru143 2.34", "Ru143": "C162 1.88, C160 1.88, C146 2.12, C147 2.17, C148 2.20, C149 2.24, O103 2.34"}, "bader_charges_e": {"O103": -1.19, "Ru143": 0.84}, "work_function_eV": 4.19, "dipole_e_Å": 0.81}], "notes_on_the_results": {"doubts": ["Its saddle wasn't followed down to the reactants and the products."]}}], "rates": {"celsius": [150, 250, 350], "gas_pressure_Pa": 10, "log10_collisions_with_a_site_per_second": [4.2, 4.2, 4.1], "the_whole_molecule": {"vibrations": "estimated", "entropy_of_adsorption_J_per_mol_K_at_250_C_and_1_bar": -263, "desorption": {"log10_prefactor_per_second_at_250_C": 21.7, "arrhenius_activation_energy_eV_at_250_C": {"r²SCAN+rVV10": 3.12, "rev-vdW-DF2": 2.53, "optB88-vdW": 2.4}, "log10_rate_constant_per_second": {"r²SCAN+rVV10": [-15.5, -8.4, -3.6], "rev-vdW-DF2": [-8.4, -2.7, 1.2], "optB88-vdW": [-6.9, -1.4, 2.3], "spread": [8.6, 7.0, 5.9]}}, "log10_share_of_sites_taken_if_it_did_not_react": {"r²SCAN+rVV10": [0.0, 0.0, 0.0], "rev-vdW-DF2": [0.0, 0.0, 0.0], "optB88-vdW": [0.0, 0.0, 0.0], "spread": [0.0, 0.0, 0.0]}}, "reactions": [{"equation": "Ru(chd)(CO)₃ → C₉H₇O₃Ru* + H*, by C–H scission"}, {"equation": "[C₅H₇O₂]* + Ru(chd)(CO)₃ → [C₅H₇O₂]Ru(chd)(CO)₂* + CO, where the inhibitor's group is in square brackets", "note": "By r²SCAN+rVV10 at 150 °C its product mostly falls back, so its rate rests on the assumed further step, and would be higher if that is quicker.", "vibrations": "estimated", "over_its_transition_state_from_the_bound_molecule": {"log10_prefactor_per_second_at_250_C": 15.2, "log10_rate_constant_per_second": {"r²SCAN+rVV10": [-17.1, -10.9, -6.7], "rev-vdW-DF2": [-14.4, -8.8, -4.9], "optB88-vdW": [-10.7, -5.7, -2.4], "spread": [6.4, 5.2, 4.3]}}, "log10_rate_per_site_per_second_if_it_were_the_only_reaction": {"r²SCAN+rVV10": [-20.0, -15.6, -11.3], "rev-vdW-DF2": [-16.0, -12.3, -7.9], "optB88-vdW": [-12.4, -9.0, -4.7], "spread": [7.6, 6.6, 6.6]}}]}}, "run_times": ["annealing of the layer with the learned potential PET-MAD and D3(BJ), 2 runs (142 to 156 atoms): 368 to 1,470 s each on 16 vCPUs (AMD EPYC).", "search for the precursor's poses on the layer with the learned potential PET-MAD and D3(BJ), 2 runs (163 to 177 atoms): 718 to 942 s each on 16 vCPUs (AMD EPYC, Intel Xeon).", "search for the precursor's reaction in the layer with the learned potential PET-MAD and D3(BJ), 6 runs (163 to 177 atoms): 2,909 to 5,744 s each on 16 vCPUs (AMD EPYC, Intel Xeon).", "r²SCAN+rVV10 relaxation of a molecule in the DFT code, with the learned potential PET-MAD choosing the steps, 2 runs (2 to 21 atoms): 14 to 39 s each on 8 vCPUs (AMD EPYC).", "r²SCAN+rVV10 single point of a molecule in the DFT code, with a search for lower electronic states, 2 runs (2 to 21 atoms): 18 to 40 s each on 8 vCPUs (AMD EPYC).", "r²SCAN+rVV10 relaxation, with the learned potential PET-MAD choosing the steps, 21 runs (142 to 177 atoms): 108 to 2,114 s each on 16 vCPUs (AMD EPYC, Intel Xeon).", "anneals by molecular dynamics, and relaxations with a learned potential, and not DFT, 12 runs (163 to 177 atoms): 70 to 213 s each on one shared H100.", "r²SCAN+rVV10 single point, with a search for lower electronic states, 20 runs (142 to 177 atoms): 1,540 to 8,732 s each on 16 vCPUs (AMD EPYC, Intel Xeon).", "r²SCAN+rVV10 search for a saddle in the DFT code, with the learned potential PET-MAD choosing the steps, 11 runs (163 to 177 atoms): 607 to 5,655 s each on 16 vCPUs (AMD EPYC, Intel Xeon).", "r²SCAN+rVV10 held relaxation, with the learned potential PET-MAD choosing the steps (177 atoms): 1,863 s on 16 vCPUs (Intel Xeon).", "rev-vdW-DF2 single point, with a search for lower electronic states, 19 runs (142 to 177 atoms): 740 to 4,330 s each on 16 vCPUs (AMD EPYC, Intel Xeon).", "optB88-vdW single point, with a search for lower electronic states, 19 runs (142 to 177 atoms): 694 to 3,262 s each on 16 vCPUs (AMD EPYC, Intel Xeon).", "rev-vdW-DF2 single point of a molecule in the DFT code, with a search for lower electronic states, 2 runs (2 to 21 atoms): 12 to 34 s each on 8 vCPUs (AMD EPYC).", "optB88-vdW single point of a molecule in the DFT code, with a search for lower electronic states, 2 runs (2 to 21 atoms): 10 to 30 s each on 8 vCPUs (AMD EPYC)."]}